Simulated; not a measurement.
{"formula": "ZnGeAsP", "space_group": "R3m", "property": "phonon spectrum", "method": {"name": "harmonic phonons by finite displacements in r²SCAN", "program": "The DFT code for the forces and phonopy 4.13 for the dynamical matrices, with our own scripts for the force constants, their interpolation and the sums", "known_error": "In our tests on crystals that r²SCAN makes metals without moments, the entropy at 298 K was typically 2% from the measured one and at worst 13% too low (13 crystals), the highest optical frequency at Γ, without any longitudinal shift, typically 4% and at worst 14% (14), and the zone's boundary wasn't tested. Those tests had phonopy's usual interpolation, and not this one, which hasn't been tested against measurement. It's least sure for the softest sound waves, which it can make too stiff or too soft, and so for the displacements, above all in layers, chains or molecules."}, "notes": ["The force constants are from frozen waves at 4 distinct wavevectors, on a superlattice that is at least 7 Å across.", "The electrons are smeared by 0.15 eV, which weakens any anomaly that comes from the Fermi surface.", "On a superlattice under 10 Å across the displacements may be off by 5% or more, since it has few of the long waves on which they rest.", "The sums over the modes are given whether or not the crystal survives to each temperature, and leave out anharmonicity, thermal expansion and the electrons' part.", "The k-points can move a metal's low modes far: in our tests a denser mesh raised one by half in one metal, and made a large imaginary one real in another.", "An instability that the Fermi surface causes between the calculated wavevectors could be missed, as could a weak one to a uniform strain.", "The Debye temperature is that of a Debye spectrum with the same mean frequency, and can lie far from the usual one, which rests on the sound waves.", "Wavevectors q are in the reciprocal axes of the conventional cell."], "caution": "Some of these results are doubtful; see the notes after them.", "structure": {"cell": {"a": 3.927, "c": 19.224}, "sites": [["Zn", "3a", 0, 0, 0], ["Ge", "3a", 0, 0, 0.4774], ["As", "3a", 0, 0, 0.8661], ["P", "3a", 0, 0, 0.3593]], "relaxed_in": "r²SCAN", "starting_structure": "a calculated one from the Alexandria database"}, "values": {"has_imaginary_modes": false, "highest_frequency_cm-1": 395, "optical_frequencies_at_gamma_cm-1": [70, 70, 156, 241, 241, 253, 342, 342, 380], "frequencies_at_zone_boundary_cm-1": {"q = (0, 0, 3/2)": [46, 46, 65, 65, 114, 130, 242, 242, 250, 341, 341, 395], "q = (0, 1/2, 1)": [67, 71, 89, 93, 188, 201, 219, 221, 243, 360, 362, 371], "q = (1/2, 0, 1/2)": [81, 93, 103, 115, 162, 189, 217, 221, 240, 358, 359, 375]}, "dispersion_cm-1": {"(ζ, 0, 0)": {"ζ = 0": [0, 0, 0, 70, 70, 156, 241, 241, 253, 342, 342, 380], "ζ = 3/8*": [70, 78, 92, 119, 154, 190, 219, 225, 242, 356, 357, 374], "ζ = 3/4*": [65, 70, 82, 110, 133, 163, 232, 233, 242, 350, 351, 381], "ζ = 9/8*": [43, 61, 74, 80, 104, 147, 239, 241, 246, 344, 345, 388], "ζ = 3/2": [67, 71, 89, 93, 188, 201, 219, 221, 243, 360, 362, 371]}, "(ζ, ζ, 0)": {"ζ = 0": [0, 0, 0, 70, 70, 156, 241, 241, 253, 342, 342, 380], "ζ = 1/6*": [54, 77, 95, 118, 128, 176, 225, 234, 240, 348, 357, 376], "ζ = 1/4*": [70, 106, 112, 125, 157, 188, 220, 228, 230, 346, 370, 372], "ζ = 1/3*": [81, 89, 118, 142, 171, 190, 222, 222, 226, 343, 370, 375], "ζ = 1/2": [67, 71, 89, 93, 188, 201, 219, 221, 243, 360, 362, 371]}, "(0, 0, ζ)": {"ζ = 0": [0, 0, 0, 70, 70, 156, 241, 241, 253, 342, 342, 380], "ζ = 3/8*": [16, 16, 35, 70, 70, 156, 241, 241, 252, 342, 342, 382], "ζ = 3/4*": [30, 30, 68, 69, 69, 151, 241, 241, 251, 342, 342, 387], "ζ = 9/8*": [41, 41, 67, 67, 96, 142, 242, 242, 250, 341, 341, 393], "ζ = 3/2": [46, 46, 65, 65, 114, 130, 242, 242, 250, 341, 341, 395]}}, "density_of_states": {"bin_width_cm-1": 20, "percent_of_modes": [0, 1, 3, 9, 12, 7, 4, 3, 5, 6, 3, 17, 5, 0, 0, 0, 0, 12, 12, 1]}, "mean_frequency_cm-1": 204, "mean_frequency_by_element_cm-1": {"Zn": 153, "Ge": 185, "As": 171, "P": 309}, "debye_temperature_of_the_mean_frequency_K": 392, "widest_gap_cm-1": 88, "branch_groups": [{"branches": 6, "range_cm-1": [0, 201], "kinetic_energy_percent": {"Zn": 41, "As": 27, "Ge": 24}}, {"branches": 3, "range_cm-1": [217, 253], "kinetic_energy_percent": {"As": 46, "Ge": 43}}, {"branches": 3, "range_cm-1": [341, 395], "kinetic_energy_percent": {"P": 78, "Zn": 12, "Ge": 10}}], "zero_point_energy_meV_per_atom": 38.0, "vibrational_free_energy_meV_per_atom": {"50 K": 38, "100 K": 34, "200 K": 17, "298 K": -10, "600 K": -134, "1000 K": -358}, "vibrational_entropy_J_per_K_mol_atoms": {"50 K": 3.3, "100 K": 10.1, "200 K": 22.0, "298 K": 30.6, "600 K": 47.2, "1000 K": 59.7}, "isochoric_heat_capacity_J_per_K_mol_atoms": {"50 K": 6.4, "100 K": 13.5, "200 K": 20.4, "298 K": 22.6, "600 K": 24.3, "1000 K": 24.7}, "isochoric_specific_heat_at_298_K_J_per_g_K": 0.371, "mean_on_site_force_constant_N_per_m": {"Zn": 120, "Ge": 183, "As": 149, "P": 193}, "rms_displacement_along_one_axis_at_298_K_Å": {"Zn": 0.106, "Ge": 0.091, "As": 0.089, "P": 0.094}, "rms_displacement_along_one_axis_at_0_K_Å": {"Zn": 0.048, "Ge": 0.042, "As": 0.041, "P": 0.049}, "rms_displacement_by_axis_at_298_K_Å": {"Zn": {"c": 0.111, "perpendicular to c": 0.103}, "Ge": {"c": 0.093, "perpendicular to c": 0.089}, "As": {"c": 0.085, "perpendicular to c": 0.09}, "P": {"c": 0.095, "perpendicular to c": 0.094}}}, "ground_state": {"method": "r²SCAN", "program": "dft", "energy_above_hull_meV_per_atom": 48, "magnetic_order": "none"}, "notes_on_the_results": {"notes": ["For the interpolation, each force constant is shared among its pair's periodic images, with weights that fall as the seventh power of their distance, and the shares are then adjusted to meet Born and Huang's conditions of rotational invariance and zero stress. That leaves the modes at the superlattice's own wavevectors as they were calculated.", "The zone's boundary is listed only where a wave doubles the cell. The softest mode there has 36% of its kinetic energy on Ge, 31% on As, 23% on Zn and 10% on P, and moves the atoms mostly perpendicular to c.", "It's calculated as a metal, without LO–TO splitting, so if the real crystal has a gap, the top of each band of modes may be too low.", "The dispersion's lines are in the reciprocal axes of the conventional cell, and run from Γ up to the wave that doubles the primitive cell. A point with * is interpolated, which is least sure for the lowest branches, and can make a real mode imaginary, or an imaginary one real. On a superlattice under 10 Å across, a low mode with * can be off by half or more, as one was in our test of HfVGe.", "The remaining notes are on the crystal's structure and ground state.", "Another structure of this formula, one from the Materials Project in space group I2_12_12_1, lies 41 meV per atom below the crystal.", "The ground state's bands, in r²SCAN, touch or overlap only slightly, and that functional can close a real gap."]}, "run_times": {"this_property": ["r²SCAN single point (4 atoms, 1,936 k-points): 27 s on 4 vCPUs (AMD EPYC).", "r²SCAN single point, 28 runs: from 14 s (4 atoms, 1,936 k-points) to 44 s (8 atoms, 968 k-points) on 16 vCPUs (AMD EPYC), summing to 12 min.", "phonopy, phonon spectrum and thermal properties from given force constants (4 atoms): 2 s on 4 vCPUs (AMD EPYC).", "phonopy, phonon spectrum and thermal properties from given force constants (4 atoms): 1 s on 1 vCPU (Intel Xeon).", "phonopy, phonon density of states from given force constants (4 atoms): 1 s on 1 vCPU (Intel Xeon).", "phonopy, phonon dispersion from given force constants (4 atoms): 1 s on 1 vCPU (Intel Xeon).", "Together these used 3.4 vCPU-hours."]}}